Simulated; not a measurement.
{"formula": "ZrTi2Ni3PdAs4", "space_group": "Pm", "property": "Bader charges", "method": {"name": "r²SCAN, with Bader's analysis of the density", "program": "our DFT code", "known_error": "In our tests on over 100 crystals, our DFT code's and VASP's mean charges of an element differed by 0.01 e in the median, and by about 0.3 e at most, in perchlorates, where our DFT code's match a calculation with all the electrons."}, "notes": ["Sites are numbered by element in the order of the structure's list, and are given only where an element's atoms differ by 0.05 e or more.", "A Bader charge is not an oxidation state: in a salt it's usually smaller, and in an alloy it also counts how the atoms share the space.", "Our own script averages the atoms' charges, and gives any maximum of the density on a bond between two like atoms of a non-metal or metalloid to those atoms.", "Electrons between the atoms, as in an electride, count as an atom's unless the density has a maximum there."], "values": {"mean_charges_e": {"Zr": 1.66, "Ti": 1.44, "Ni": -0.17, "Pd": -0.58, "As": -0.86}, "charges_of_unlike_sites_e": {"Ni1": -0.21, "Ni2": -0.2, "Ni3": -0.11, "As1": -0.81, "As2": -1.13, "As3": -0.73, "As4": -0.76}, "mean_basin_volumes_Å3": {"Zr": 13.3, "Ti": 10.4, "Ni": 12.7, "Pd": 17.5, "As": 20.2}}, "structure": {"cell": {"a": 6.279, "b": 3.776, "c": 7.197, "beta": 90.84}, "sites": [["Zr", "1a", 0, 0, 0], ["Ti", "1b", 0.0677, 0.5, 0.6201], ["Ti", "1b", 0.5585, 0.5, 0.4876], ["Ni", "1a", 0.9011, 0, 0.3689], ["Ni", "1b", 0.1519, 0.5, 0.2589], ["Ni", "1b", 0.6805, 0.5, 0.8669], ["Pd", "1a", 0.3875, 0, 0.748], ["As", "1a", 0.2845, 0, 0.4078], ["As", "1a", 0.7822, 0, 0.674], ["As", "1b", 0.3025, 0.5, 0.9537], ["As", "1b", 0.7612, 0.5, 0.1924]], "relaxed_in": "r²SCAN", "starting_structure": "a calculated one from the Open Quantum Materials Database"}, "ground_state": {"method": "r²SCAN", "program": "our DFT code", "energy_above_hull_meV_per_atom": 32, "magnetic_order": "none"}, "run_times": {"this_property": ["Our DFT code, r²SCAN single point with Bader charges (11 atoms, 512 k-points): 18 s on 16 vCPUs (AMD EPYC)."]}}